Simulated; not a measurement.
{"material": "monolayer MoSe₂ on TiN(110)", "family": "contacts to monolayer semiconductors", "design": {"channel": "MoSe2", "contact": "TiN", "face": "(110)"}, "system": "monolayer MoSe₂ on TiN(110)", "channel": "MoSe₂", "contact": "TiN", "contact_structure": "rock salt", "contact_face": "(110)", "method": "One unstrained sheet on a slab of the contact, relaxed in r²SCAN+rVV10 by our DFT code, with 0.1 eV of Gaussian smearing, from a structure that the learned potential PET-MAD had chosen and relaxed. The free sheet's HSE06 band edges, with spin–orbit shifts from r²SCAN in VASP, are placed by the electrostatic potential at the sheet's innermost atoms. The values are the cells' weighted mean.", "check_against_measurements": {"summary": "Against published spectra of 18 monolayers on clean conductors (such as those of Bruix et al.), hole barriers were 0.20 eV off (root mean square, and 0.64 at worst), and the change from one channel to another 0.13 eV off, while three monolayer transistors' electron barriers (Xing et al. and Liu et al.) were 0.16 to 0.63 eV under the calculated ones. The change from one contact to another is much less sure: in those spectra it was 0.23 eV off, no better than predicting no change (0.20), and in devices, mostly of thicker flakes that were calculated as one sheet, it was 0.34 eV off against 0.42, a gain that rests on one laboratory's series, with only 5 of 14 large calculated changes measured at half their size or more. One more measured contact gave no result, as its relaxation didn't settle. A later comparison, with one spectrum each of MoSSe, WSSe, PtTe₂, phosphorene, arsenene and PbI₂ (such as that of Sakano et al.), was worse: their hole barriers were 0.38 eV off (0.73 for phosphorene), and a change of channel 0.41 eV, against 0.73 for predicting none. Beyond those, only the dichalcogenides of Mo and W, PtSe₂, InSe and GaSe were compared. The other properties, the metallic compounds and most of the other contacts weren't.", "properties": {"electron barrier": {"bar": "missed, with an error of 0.23 eV in a change of contact in spectra, against 0.20 for predicting no change, though it met the bar in devices and, over all the spectra, for a change of channel", "least_change_taken_as_resolved": "0.45 eV"}, "hole barrier": {"bar": "missed, with an error of 0.23 eV in a change of contact in spectra, against 0.20 for predicting no change, though it met the bar in devices and, over all the spectra, for a change of channel", "least_change_taken_as_resolved": "0.45 eV"}}, "failed": {"a barrier's change between two contacts, against spectra": "an error in a change of 0.23 eV, against a bar of 0.40 and 0.20 for predicting no change, though it beat that against devices"}}, "limits": "This is an ideal, clean and static contact to an undoped sheet, unlike a metal that is evaporated straight onto one. The free sheet's edges are moved rigidly, which leaves out the contact's screening of the gap and the mixing of their states. Barriers read from transistors can be far lower. Only pure Fe, Co and Ni have spin, and no charge density wave is looked for. The sheet can shift one thin slab's work function by up to about 0.3 eV.", "caution": "Some of these results are doubtful; see the notes after them.", "definitions": "The electron barrier is the sheet's conduction edge less the Fermi level, and the hole barrier the Fermi level less its valence edge. The spacing is between the two facing planes of atoms. The work of separation parts the two without letting either relax.", "free_sheet": {"structure": "2H", "lattice_A": [3.304, 3.304], "ionisation_energy_eV": 5.622, "electron_affinity_eV": 3.817}, "values": {"electron_barrier_eV": 0.441, "hole_barrier_eV": 1.364, "work_function_of_slab_underside_eV": 3.073, "vacuum_level_change_on_adding_sheet_eV": 1.171, "rigid_work_of_separation_J_per_m2": 1.247, "spacing_between_outer_planes_A": 2.477}, "cells": [{"contact_thickness": "6 planes", "contact_strains": [0.0426, -0.0423], "area_A2": 75.62, "weight": 0.5, "values": {"electron_barrier_eV": 0.428, "hole_barrier_eV": 1.377, "work_function_of_slab_underside_eV": 3.005, "vacuum_level_change_on_adding_sheet_eV": 1.227, "rigid_work_of_separation_J_per_m2": 1.243, "spacing_between_outer_planes_A": 2.482}, "largest_force_eV_per_A": 0.029, "structure_from_learned_potential": {"cell_A": [[0.0, 5.722, 0.0], [-13.215, 0.0, 0.0], [0.0, 0.0, 27.266]], "symbols": ["Mo", "Se", "Se", "Mo", "Se", "Se", "Mo", "Se", "Se", "Mo", "Se", "Se", "Mo", "Se", "Se", "Mo", "Se", "Se", "Mo", "Se", "Se", "Mo", "Se", "Se", "Ti", "Ti", "Ti", "Ti", "Ti", "Ti", "N", "N", "N", "N", "N", "N", "Ti", "Ti", "Ti", "Ti", "Ti", "Ti", "N", "N", "N", "N", "N", "N", "Ti", "Ti", "Ti", "Ti", "Ti", "Ti", "N", "N", "N", "N", "N", "N", "Ti", "Ti", "Ti", "Ti", "Ti", "Ti", "N", "N", "N", "N", "N", "N", "Ti", "Ti", "Ti", "Ti", "Ti", "Ti", "N", "N", "N", "N", "N", "N", "Ti", "Ti", "Ti", "Ti", "Ti", "Ti", "N", "N", "N", "N", "N", "N"], "positions_A": [[-22.855, 5.299, 18.564], [-22.833, 7.199, 20.224], [-22.788, 7.22, 16.86], [-24.495, 8.126, 18.562], [-24.484, 10.037, 20.229], [-24.536, 10.061, 16.988], [-19.541, 5.267, 18.561], [-19.551, 7.177, 20.229], [-19.495, 7.201, 16.985], [-21.179, 8.161, 18.562], [-21.201, 10.06, 20.224], [-21.244, 10.082, 16.861], [-16.229, 5.275, 18.594], [-16.24, 7.183, 20.266], [-16.276, 7.187, 16.977], [-17.885, 8.166, 18.622], [-17.899, 10.073, 20.262], [-17.848, 10.073, 16.849], [-12.936, 5.306, 18.622], [-12.922, 7.212, 20.263], [-12.969, 7.213, 16.849], [-14.592, 8.135, 18.595], [-14.582, 10.043, 20.266], [-14.543, 10.048, 16.981], [-8.717, 2.856, 14.444], [-4.24, 2.87, 14.464], [0.035, 2.841, 14.398], [-8.948, -0.005, 14.463], [-4.437, -0.023, 14.4], [-0.118, 0.01, 14.449], [-2.151, 0.004, 14.404], [-10.922, -0.005, 14.406], [-6.499, -0.003, 14.383], [-2.235, 2.866, 14.411], [-11.087, 2.861, 14.384], [-6.719, 2.854, 14.402], [-11.031, 4.284, 13.061], [-6.604, 4.293, 13.074], [-2.18, 4.298, 13.044], [-11.02, 1.438, 13.065], [-6.593, 1.425, 13.071], [-2.209, 1.432, 13.045], [-4.395, 1.435, 13.031], [-0.004, 1.425, 13.028], [-8.812, 1.422, 13.035], [-4.396, 4.284, 13.032], [-0.003, 4.295, 13.027], [-8.813, 4.287, 13.034], [0.0, 0.0, 11.506], [-8.81, 0.0, 11.506], [-4.405, 0.0, 11.506], [0.0, 2.861, 11.506], [-8.81, 2.861, 11.506], [-4.405, 2.861, 11.506], [-6.607, 2.861, 11.479], [-2.202, 2.861, 11.479], [-11.012, 2.861, 11.479], [-6.607, 0.0, 11.479], [-2.202, 0.0, 11.479], [-11.012, 0.0, 11.479], [-2.202, 1.43, 9.957], [-11.012, 1.43, 9.957], [-6.607, 1.43, 9.957], [-2.202, 4.292, 9.957], [-11.012, 4.292, 9.957], [-6.607, 4.292, 9.957], [-8.81, 4.292, 9.985], [-4.405, 4.292, 9.985], [0.0, 4.292, 9.985], [-8.81, 1.43, 9.985], [-4.405, 1.43, 9.985], [0.0, 1.43, 9.985], [-4.405, 2.861, 8.381], [0.0, 2.861, 8.381], [-8.81, 2.861, 8.381], [-4.405, 5.722, 8.381], [0.0, 5.722, 8.381], [-8.81, 5.722, 8.381], [-11.012, 0.0, 8.457], [-6.607, 0.0, 8.457], [-2.202, 0.0, 8.457], [-11.012, 2.861, 8.457], [-6.607, 2.861, 8.457], [-2.202, 2.861, 8.457], [-6.607, 4.292, 7.124], [-2.202, 4.292, 7.124], [-11.012, 4.292, 7.124], [-6.607, 1.43, 7.124], [-2.202, 1.43, 7.124], [-11.012, 1.43, 7.124], [0.0, 1.43, 7.0], [-8.81, 1.43, 7.0], [-4.405, 1.43, 7.0], [0.0, 4.292, 7.0], [-8.81, 4.292, 7.0], [-4.405, 4.292, 7.0]]}, "structure_after_dft": {"cell_A": [[0.0, 5.722, 0.0], [-13.215, 0.0, 0.0], [0.0, 0.0, 27.266]], "symbols": ["Mo", "Se", "Se", "Mo", "Se", "Se", "Mo", "Se", "Se", "Mo", "Se", "Se", "Mo", "Se", "Se", "Mo", "Se", "Se", "Mo", "Se", "Se", "Mo", "Se", "Se", "Ti", "Ti", "Ti", "Ti", "Ti", "Ti", "N", "N", "N", "N", "N", "N", "Ti", "Ti", "Ti", "Ti", "Ti", "Ti", "N", "N", "N", "N", "N", "N", "Ti", "Ti", "Ti", "Ti", "Ti", "Ti", "N", "N", "N", "N", "N", "N", "Ti", "Ti", "Ti", "Ti", "Ti", "Ti", "N", "N", "N", "N", "N", "N", "Ti", "Ti", "Ti", "Ti", "Ti", "Ti", "N", "N", "N", "N", "N", "N", "Ti", "Ti", "Ti", "Ti", "Ti", "Ti", "N", "N", "N", "N", "N", "N"], "positions_A": [[-22.861, 5.453, 18.579], [-22.837, 7.362, 20.235], [-22.795, 7.364, 16.872], [-24.487, 8.3, 18.577], [-24.506, 10.204, 20.242], [-24.51, 10.194, 16.946], [-19.56, 5.439, 18.578], [-19.541, 7.343, 20.243], [-19.537, 7.334, 16.947], [-21.185, 8.316, 18.58], [-21.21, 10.223, 20.236], [-21.251, 10.225, 16.871], [-16.207, 5.442, 18.547], [-16.255, 7.34, 20.216], [-16.328, 7.339, 16.877], [-17.907, 8.313, 18.579], [-17.874, 10.233, 20.21], [-17.879, 10.247, 16.843], [-12.926, 5.451, 18.578], [-12.958, 7.371, 20.209], [-12.954, 7.386, 16.842], [-14.625, 8.303, 18.546], [-14.576, 10.201, 20.216], [-14.505, 10.2, 16.875], [-8.816, 2.848, 14.415], [-4.191, 2.843, 14.438], [-0.05, 2.854, 14.398], [-8.815, -0.013, 14.418], [-4.361, -0.007, 14.397], [-0.202, -0.019, 14.438], [-2.215, 0.0, 14.398], [-10.904, -0.001, 14.384], [-6.595, 0.004, 14.379], [-2.184, 2.861, 14.402], [-11.016, 2.865, 14.378], [-6.727, 2.86, 14.383], [-11.031, 4.294, 13.086], [-6.592, 4.281, 13.094], [-2.198, 4.284, 13.01], [-11.031, 1.421, 13.09], [-6.591, 1.434, 13.089], [-2.204, 1.422, 13.009], [-4.394, 1.436, 13.024], [-0.004, 1.419, 13.029], [-8.812, 1.424, 13.02], [-4.401, 4.28, 13.029], [-0.01, 4.297, 13.023], [-8.81, 4.287, 13.019], [0.0, 0.0, 11.514], [-8.81, 0.0, 11.514], [-4.405, 0.0, 11.514], [0.0, 2.861, 11.514], [-8.81, 2.861, 11.514], [-4.405, 2.861, 11.514], [-6.607, 2.861, 11.482], [-2.202, 2.861, 11.482], [-11.012, 2.861, 11.482], [-6.607, 0.0, 11.482], [-2.202, 0.0, 11.482], [-11.012, 0.0, 11.482], [-2.202, 1.43, 9.981], [-11.012, 1.43, 9.981], [-6.607, 1.43, 9.981], [-2.202, 4.292, 9.981], [-11.012, 4.292, 9.981], [-6.607, 4.292, 9.981], [-8.81, 4.292, 9.993], [-4.405, 4.292, 9.993], [0.0, 4.292, 9.993], [-8.81, 1.43, 9.993], [-4.405, 1.43, 9.993], [0.0, 1.43, 9.993], [-4.405, 2.861, 8.396], [0.0, 2.861, 8.396], [-8.81, 2.861, 8.396], [-4.405, 5.722, 8.396], [0.0, 5.722, 8.396], [-8.81, 5.722, 8.396], [-11.012, 0.0, 8.474], [-6.607, 0.0, 8.474], [-2.202, 0.0, 8.474], [-11.012, 2.861, 8.474], [-6.607, 2.861, 8.474], [-2.202, 2.861, 8.474], [-6.607, 4.292, 7.131], [-2.202, 4.292, 7.131], [-11.012, 4.292, 7.131], [-6.607, 1.43, 7.131], [-2.202, 1.43, 7.131], [-11.012, 1.43, 7.131], [0.0, 1.43, 7.033], [-8.81, 1.43, 7.033], [-4.405, 1.43, 7.033], [0.0, 4.292, 7.033], [-8.81, 4.292, 7.033], [-4.405, 4.292, 7.033]]}}, {"contact_thickness": "7 planes", "contact_strains": [0.0426, -0.0423], "area_A2": 75.62, "weight": 0.5, "values": {"electron_barrier_eV": 0.454, "hole_barrier_eV": 1.351, "work_function_of_slab_underside_eV": 3.141, "vacuum_level_change_on_adding_sheet_eV": 1.115, "rigid_work_of_separation_J_per_m2": 1.252, "spacing_between_outer_planes_A": 2.473}, "largest_force_eV_per_A": 0.032, "structure_from_learned_potential": {"cell_A": [[0.0, 5.722, 0.0], [-13.215, 0.0, 0.0], [0.0, 0.0, 28.784]], "symbols": ["Mo", "Se", "Se", "Mo", "Se", "Se", "Mo", "Se", "Se", "Mo", "Se", "Se", "Mo", "Se", "Se", "Mo", "Se", "Se", "Mo", "Se", "Se", "Mo", "Se", "Se", "Ti", "Ti", "Ti", "Ti", "Ti", "Ti", "N", "N", "N", "N", "N", "N", "Ti", "Ti", "Ti", "Ti", "Ti", "Ti", "N", "N", "N", "N", "N", "N", "Ti", "Ti", "Ti", "Ti", "Ti", "Ti", "N", "N", "N", "N", "N", "N", "Ti", "Ti", "Ti", "Ti", "Ti", "Ti", "N", "N", "N", "N", "N", "N", "Ti", "Ti", "Ti", "Ti", "Ti", "Ti", "N", "N", "N", "N", "N", "N", "Ti", "Ti", "Ti", "Ti", "Ti", "Ti", "N", "N", "N", "N", "N", "N", "Ti", "Ti", "Ti", "Ti", "Ti", "Ti", "N", "N", "N", "N", "N", "N"], "positions_A": [[-15.126, 2.413, 20.081], [-15.136, 4.322, 21.749], [-15.08, 4.346, 18.504], [-16.763, 5.306, 20.081], [-16.785, 7.205, 21.743], [-16.828, 7.227, 18.382], [-11.814, 2.42, 20.112], [-11.824, 4.328, 21.784], [-11.862, 4.333, 18.496], [-13.47, 5.311, 20.14], [-13.483, 7.218, 21.781], [-13.432, 7.217, 18.368], [-8.52, 2.452, 20.14], [-8.506, 4.357, 21.782], [-8.555, 4.357, 18.366], [-10.176, 5.281, 20.113], [-10.166, 7.189, 21.783], [-10.126, 7.194, 18.499], [-5.224, 2.445, 20.084], [-5.204, 4.345, 21.744], [-5.159, 4.365, 18.376], [-6.865, 5.27, 20.08], [-6.854, 7.182, 21.747], [-6.904, 7.204, 18.508], [-8.942, 2.87, 15.973], [-4.561, 2.856, 15.991], [-0.02, 2.839, 15.918], [-8.781, -0.02, 15.916], [-4.317, -0.006, 15.964], [0.195, 0.008, 15.994], [-2.327, -0.008, 15.92], [-11.036, 0.005, 15.932], [-6.682, 0.001, 15.899], [-2.083, 2.858, 15.898], [-10.966, 2.865, 15.924], [-6.519, 2.857, 15.924], [-11.016, 4.292, 14.552], [-6.62, 4.301, 14.579], [-2.186, 4.286, 14.591], [-10.988, 1.438, 14.552], [-6.63, 1.423, 14.576], [-2.198, 1.433, 14.594], [-4.409, 1.427, 14.558], [0.012, 1.421, 14.556], [-8.813, 1.435, 14.549], [-4.41, 4.282, 14.56], [0.012, 4.298, 14.554], [-8.814, 4.285, 14.551], [0.0, 0.0, 13.028], [-8.81, 0.0, 13.028], [-4.405, 0.0, 13.028], [0.0, 2.861, 13.028], [-8.81, 2.861, 13.028], [-4.405, 2.861, 13.028], [-6.607, 2.861, 12.993], [-2.202, 2.861, 12.993], [-11.012, 2.861, 12.993], [-6.607, 0.0, 12.993], [-2.202, 0.0, 12.993], [-11.012, 0.0, 12.993], [-2.202, 1.43, 11.487], [-11.012, 1.43, 11.487], [-6.607, 1.43, 11.487], [-2.202, 4.292, 11.487], [-11.012, 4.292, 11.487], [-6.607, 4.292, 11.487], [-8.81, 4.292, 11.497], [-4.405, 4.292, 11.497], [0.0, 4.292, 11.497], [-8.81, 1.43, 11.497], [-4.405, 1.43, 11.497], [0.0, 1.43, 11.497], [-4.405, 2.861, 9.965], [0.0, 2.861, 9.965], [-8.81, 2.861, 9.965], [-4.405, 5.722, 9.965], [0.0, 5.722, 9.965], [-8.81, 5.722, 9.965], [-11.012, 0.0, 9.985], [-6.607, 0.0, 9.985], [-2.202, 0.0, 9.985], [-11.012, 2.861, 9.985], [-6.607, 2.861, 9.985], [-2.202, 2.861, 9.985], [-6.607, 4.292, 8.381], [-2.202, 4.292, 8.381], [-11.012, 4.292, 8.381], [-6.607, 1.43, 8.381], [-2.202, 1.43, 8.381], [-11.012, 1.43, 8.381], [0.0, 1.43, 8.459], [-8.81, 1.43, 8.459], [-4.405, 1.43, 8.459], [0.0, 4.292, 8.459], [-8.81, 4.292, 8.459], [-4.405, 4.292, 8.459], [-8.81, 0.0, 7.126], [-4.405, 0.0, 7.126], [0.0, 0.0, 7.126], [-8.81, 2.861, 7.126], [-4.405, 2.861, 7.126], [0.0, 2.861, 7.126], [-2.202, 2.861, 7.0], [-11.012, 2.861, 7.0], [-6.607, 2.861, 7.0], [-2.202, 5.722, 7.0], [-11.012, 5.722, 7.0], [-6.607, 5.722, 7.0]]}, "structure_after_dft": {"cell_A": [[0.0, 5.722, 0.0], [-13.215, 0.0, 0.0], [0.0, 0.0, 28.784]], "symbols": ["Mo", "Se", "Se", "Mo", "Se", "Se", "Mo", "Se", "Se", "Mo", "Se", "Se", "Mo", "Se", "Se", "Mo", "Se", "Se", "Mo", "Se", "Se", "Mo", "Se", "Se", "Ti", "Ti", "Ti", "Ti", "Ti", "Ti", "N", "N", "N", "N", "N", "N", "Ti", "Ti", "Ti", "Ti", "Ti", "Ti", "N", "N", "N", "N", "N", "N", "Ti", "Ti", "Ti", "Ti", "Ti", "Ti", "N", "N", "N", "N", "N", "N", "Ti", "Ti", "Ti", "Ti", "Ti", "Ti", "N", "N", "N", "N", "N", "N", "Ti", "Ti", "Ti", "Ti", "Ti", "Ti", "N", "N", "N", "N", "N", "N", "Ti", "Ti", "Ti", "Ti", "Ti", "Ti", "N", "N", "N", "N", "N", "N", "Ti", "Ti", "Ti", "Ti", "Ti", "Ti", "N", "N", "N", "N", "N", "N"], "positions_A": [[-15.148, 2.615, 20.089], [-15.133, 4.513, 21.756], [-15.12, 4.499, 18.446], [-16.767, 5.482, 20.082], [-16.8, 7.391, 21.736], [-16.836, 7.399, 18.374], [-11.793, 2.61, 20.064], [-11.845, 4.507, 21.732], [-11.909, 4.502, 18.393], [-13.498, 5.472, 20.09], [-13.466, 7.397, 21.718], [-13.463, 7.412, 18.356], [-8.509, 2.61, 20.09], [-8.543, 4.536, 21.718], [-8.545, 4.55, 18.356], [-10.214, 5.471, 20.064], [-10.162, 7.368, 21.732], [-10.098, 7.364, 18.392], [-5.24, 2.621, 20.082], [-5.207, 4.53, 21.736], [-5.172, 4.539, 18.373], [-6.861, 5.475, 20.089], [-6.874, 7.373, 21.756], [-6.887, 7.359, 18.448], [-9.068, 2.843, 15.978], [-4.451, 2.845, 15.939], [-0.026, 2.854, 15.918], [-8.785, -0.007, 15.918], [-4.357, -0.017, 15.943], [0.264, -0.018, 15.984], [-2.365, -0.001, 15.89], [-11.008, 0.002, 15.905], [-6.677, 0.005, 15.882], [-2.131, 2.866, 15.883], [-11.01, 2.862, 15.904], [-6.448, 2.861, 15.889], [-11.011, 4.284, 14.492], [-6.62, 4.284, 14.573], [-2.186, 4.295, 14.57], [-11.013, 1.424, 14.492], [-6.621, 1.434, 14.57], [-2.188, 1.423, 14.573], [-4.405, 1.423, 14.535], [0.005, 1.415, 14.551], [-8.821, 1.441, 14.545], [-4.404, 4.284, 14.535], [0.012, 4.302, 14.547], [-8.813, 4.277, 14.55], [0.0, 0.0, 13.035], [-8.81, 0.0, 13.035], [-4.405, 0.0, 13.035], [0.0, 2.861, 13.035], [-8.81, 2.861, 13.035], [-4.405, 2.861, 13.035], [-6.607, 2.861, 12.989], [-2.202, 2.861, 12.989], [-11.012, 2.861, 12.989], [-6.607, 0.0, 12.989], [-2.202, 0.0, 12.989], [-11.012, 0.0, 12.989], [-2.202, 1.43, 11.498], [-11.012, 1.43, 11.498], [-6.607, 1.43, 11.498], [-2.202, 4.292, 11.498], [-11.012, 4.292, 11.498], [-6.607, 4.292, 11.498], [-8.81, 4.292, 11.504], [-4.405, 4.292, 11.504], [0.0, 4.292, 11.504], [-8.81, 1.43, 11.504], [-4.405, 1.43, 11.504], [0.0, 1.43, 11.504], [-4.405, 2.861, 9.985], [0.0, 2.861, 9.985], [-8.81, 2.861, 9.985], [-4.405, 5.722, 9.985], [0.0, 5.722, 9.985], [-8.81, 5.722, 9.985], [-11.012, 0.0, 9.997], [-6.607, 0.0, 9.997], [-2.202, 0.0, 9.997], [-11.012, 2.861, 9.997], [-6.607, 2.861, 9.997], [-2.202, 2.861, 9.997], [-6.607, 4.292, 8.415], [-2.202, 4.292, 8.415], [-11.012, 4.292, 8.415], [-6.607, 1.43, 8.415], [-2.202, 1.43, 8.415], [-11.012, 1.43, 8.415], [0.0, 1.43, 8.477], [-8.81, 1.43, 8.477], [-4.405, 1.43, 8.477], [0.0, 4.292, 8.477], [-8.81, 4.292, 8.477], [-4.405, 4.292, 8.477], [-8.81, 0.0, 7.129], [-4.405, 0.0, 7.129], [0.0, 0.0, 7.129], [-8.81, 2.861, 7.129], [-4.405, 2.861, 7.129], [0.0, 2.861, 7.129], [-2.202, 2.861, 7.04], [-11.012, 2.861, 7.04], [-6.607, 2.861, 7.04], [-2.202, 5.722, 7.04], [-11.012, 5.722, 7.04], [-6.607, 5.722, 7.04]]}}], "notes_on_the_results": {"notes": ["the sheet is chemically bound, by over 1 J/m², so mixed states may lie in its gap, and the barriers only say where the free sheet's edges would lie"]}, "run_times": ["starting structure from the learned potential PET-MAD, 2 runs (96 to 108 atoms): 77 to 98 s each on 16 vCPUs (AMD EPYC).", "r²SCAN+rVV10 relaxation in our DFT code, 2 runs (96 to 108 atoms): 417 to 1,075 s each on 60 vCPUs (AMD EPYC, Intel Xeon).", "r²SCAN+rVV10 single point in our DFT code, 2 runs (96 to 108 atoms): 108 to 175 s each on 60 vCPUs (AMD EPYC, Intel Xeon).", "r²SCAN+rVV10 single points on the whole and its two parts in our DFT code, 2 runs (96 to 108 atoms): 108 to 297 s each on 60 vCPUs (AMD EPYC)."]}